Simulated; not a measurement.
{"formula": "SmTe3", "space_group": "Cmcm", "property": "relaxed structure and formation energy", "method": {"name": "r²SCAN+rVV10", "program": "our DFT code", "known_error": "On layered crystals in our tests, it missed measured formation enthalpies by 0.08 eV per atom and volumes by 1.9% on average. Its competing phases and elements may have used any of our builds. Put on one zero, their energies agreed within 0.13 meV per atom in nine of ten, but about one magnetic run in fifty ended in another state."}, "notes": ["The values with spin–orbit coupling rest on a further run, with no atom moved. All the others leave it out. In our tests on six compounds, our DFT code and VASP differed by 0.01 eV per atom on average in the coupling's effect on the formation energy. The coupling's change in the states at the Fermi level is from a coarse mesh of k-points, which in our tests left it up to 0.06 per eV per atom off.", "The hull is built from a list of measured and predicted phases of these elements, in the same method. Most of those were relaxed by a learned potential and then loosely by DFT, which in a few left the potential's cell as it was.", "The states at the Fermi level are averaged over about 0.1 eV.", "A label such as Te1 counts that element's sites, in the structure's order.", "The formation energy is relative to rhombohedral Sm and trigonal Te.", "Our list of phases has no other structure of this formula, so none was compared.", "Sm is calculated as trivalent, with its 4f electrons held in the core, so their moment and levels are left out. Its PAW file is pslibrary's, regenerated with an added f projector that was set by agreement with VASP.", "Holding 4f in the core leaves false steps in formation energy from one lanthanide to the next. The energy above the hull mostly cancels these steps. A frozen 4f shell overstates the lanthanides' contraction.", "Its values with spin–orbit coupling are our DFT code's without it, plus the changes that VASP finds in r²SCAN, since our DFT code can't add it with our PAW files that hold 4f electrons in the core."], "structure": {"cell": {"a": 4.308, "b": 26.011, "c": 4.38}, "sites": [["Sm", "4c", 0, 0.1694, 0.25], ["Te", "4c", 0, 0.2945, 0.25], ["Te", "4c", 0, 0.5719, 0.25], ["Te", "4c", 0, 0.9278, 0.25]], "relaxed_in": "r²SCAN+rVV10", "before_relaxation": {"source": "a measured one from the Crystallography Open Database", "space_group": "Cmcm", "cell": {"a": 4.334, "b": 25.674, "c": 4.347}, "sites": [["Sm", "4c", 0, 0.1696, 0.25], ["Te", "4c", 0, 0.2953, 0.25], ["Te", "4c", 0, 0.571, 0.25], ["Te", "4c", 0, 0.9291, 0.25]]}}, "values": {"formation_energy_eV_per_atom": -1.144, "energy_above_hull_meV_per_atom": 0, "band_gap_eV": 0.0, "states_at_fermi_level_per_eV_per_atom": 0.2, "unenhanced_sommerfeld_coefficient_mJ_per_K2_per_mol_of_atoms": 0.47, "density_g_per_cm3": 7.22, "volume_Å3_per_atom": 30.67, "magnetic_order_without_4f_moments": "none", "formation_energy_with_spin_orbit_eV_per_atom": -1.133, "band_gap_with_spin_orbit_eV": 0.0, "states_at_fermi_level_with_spin_orbit_per_eV_per_atom": 0.24, "dimensions_of_bonding": 2, "is_polar": false, "nearest_neighbours_Å": {"Te–Te": 3.07, "Sm–Te": 3.21}, "neighbours": {"Sm": "9 Te at 3.21 to 3.35 Å", "Te1": "5 Sm (4 at 3.21 and 1 at 3.25 Å)", "Te2": "4 Te at 3.07 Å and 2 Sm at 3.33 Å", "Te3": "4 Te at 3.07 Å and 2 Sm at 3.35 Å"}, "lowest_mixture_of_other_formulas": [{"formula": "Sm2Te5", "space_group": "Cmcm", "share_of_atoms": 0.875, "formation_energy_eV_per_atom": -1.285, "structure_is_from": "the Materials Project"}, {"formula": "Te", "share_of_atoms": 0.125}], "energy_above_that_mixture_meV_per_atom": -20}, "measured": ["Measured at 500 K: a = 4.334 Å, b = 25.674 Å and c = 4.347 Å (Journal of the American Chemical Society, 2006; COD 4110943). That crystal was hot, and may have another form when cold. The relaxed one has no thermal expansion. The relaxed volume is 1.5% larger. In the measured cell, the relaxed fractional coordinates put every atom within 0.04 Å of its measured place."], "notes_on_the_results": {"notes": ["DFT reaches this structure both by itself and after a learned potential has taken the relaxation's first steps. No distortion of lower symmetry was looked for, except any that an order of spins or orbitals brings, so the crystal may be unstable against one.", "Through its 9 Te, Sm shares faces with 4 Sm, edges with 4 Sm, and corners with 4 Sm.", "The strongest bonds, judged by their lengths, form layers, and the shortest contact between those is Te–Te at 4.32 Å.", "No lower state came from starting with parallel spins."]}, "run_times": {"relaxation_and_ground_state": ["The learned potential PET-OMat, first guess at the structure, which DFT may not use (8 atoms): 9 s on 4 vCPUs (Intel Xeon).", "Our DFT code, r²SCAN+rVV10 single point, 5 runs (8 atoms): from 11 s (160 k-points, light settings) to 25 s (160 k-points, spin-polarised, light settings) on 4 vCPUs (AMD EPYC), summing to 79 s.", "Our DFT code, r²SCAN+rVV10 relaxation, 2 runs (8 atoms, 7 steps): 11 s (144 k-points) and 22 s (480 k-points) on 16 vCPUs (AMD EPYC).", "Our DFT code, r²SCAN+rVV10 relaxation, 2 runs (8 atoms, 72 k-points, 4 steps): 11 to 15 s each on 4 vCPUs (AMD EPYC).", "Our DFT code, r²SCAN+rVV10 single point with band energies (8 atoms, 243 k-points, bands at 182 k-points): 11 s on 16 vCPUs (AMD EPYC)."]}}